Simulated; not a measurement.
{"formula": "La4In2S", "space_group": "C2/m", "property": "relaxed structure and formation energy", "method": {"name": "r²SCAN", "program": "dft", "known_error": "On alloys and other crystals with few anions or none in our tests, it missed measured formation enthalpies by 0.05 eV per atom and volumes by 1.5% on average. Its competing phases and elements may have used any of our builds. Put on one zero, their energies agreed within 0.13 meV per atom in nine of ten, but about one magnetic run in fifty ended in another state."}, "notes": ["A learned potential took the relaxation's first steps, and DFT finished it. No distortion of lower symmetry was looked for, except any that an order of spins or orbitals brings, so the crystal may be unstable against one.", "The hull is built from a list of measured and predicted phases of these elements, in the same method. Most of those were relaxed by a learned potential and then loosely by DFT, which in a few left the potential's cell as it was.", "The states at the Fermi level are averaged over about 0.1 eV.", "A label such as La1 counts that element's sites, in the structure's order.", "Our list of phases has no other structure of this formula, so none was compared.", "r²SCAN can give a metal moments that are too large, or that the real one lacks, and can choose the wrong order."], "structure": {"cell": {"a": 13.258, "b": 4.439, "c": 9.289, "beta": 124.08}, "sites": [["La", "4i", 0.093, 0, 0.3708], ["La", "4i", 0.334, 0, 0.9198], ["In", "4i", 0.3812, 0, 0.3286], ["S", "2a", 0, 0, 0]], "relaxed_in": "r²SCAN", "before_relaxation": {"source": "a calculated one from the Alexandria database", "space_group": "C2/m", "cell": {"a": 13.118, "b": 4.27, "c": 9.453, "beta": 122.52}, "sites": [["La", "4i", 0.0871, 0, 0.3497], ["La", "4i", 0.3347, 0, 0.9307], ["In", "4i", 0.3752, 0, 0.3387], ["S", "2a", 0, 0, 0]]}}, "values": {"formation_energy_eV_per_atom": -1.048, "energy_above_hull_meV_per_atom": 55, "cohesive_energy_eV_per_atom": 4.4, "band_gap_eV": 0.0, "states_at_fermi_level_per_eV_per_atom": 0.8, "unenhanced_sommerfeld_coefficient_mJ_per_K2_per_mol_of_atoms": 1.89, "density_g_per_cm3": 5.99, "volume_Å3_per_atom": 32.35, "magnetic_order": "antiferromagnetic", "kind_of_order_is_decided_in_this_method": true, "net_moment_μB_per_formula_unit": 0.0, "dimensions_of_bonding": 3, "is_polar": false, "nearest_neighbours_Å": {"La–S": 2.91, "In–In": 2.97}, "neighbours": {"La1": "1 S at 2.94 Å, 4 In at 3.43 Å and 4 La (2 at 4.01 and 2 at 4.10 Å) [1 more In at 4.05 Å]", "La2": "2 S at 2.91 Å (99° apart), 3 In (2 at 3.32 and 1 at 3.49 Å) and 5 La (1 at 3.77, 2 at 3.98 and 2 at 4.01 Å)", "In": "1 In at 2.97 Å and 7 La (2 at 3.32, 4 at 3.43 and 1 at 3.49 Å)", "S": "6 La (4 at 2.91 and 2 at 2.94 Å) [SLa₆ octahedron, angles 81 to 99°]"}, "lowest_mixture_of_other_formulas": [{"formula": "La5In3", "space_group": "I4/mcm", "share_of_atoms": 0.571, "formation_energy_eV_per_atom": -0.547, "structure_is_by_analogy": true}, {"formula": "LaS", "space_group": "Fm-3m", "share_of_atoms": 0.286, "formation_energy_eV_per_atom": -2.435, "structure_is_from": "the Materials Project"}, {"formula": "LaIn", "space_group": "I4/mmm", "share_of_atoms": 0.143, "formation_energy_eV_per_atom": -0.66, "structure_is_from": "our own calculations"}], "energy_above_that_mixture_meV_per_atom": 55}, "notes_on_the_results": {"notes": ["The formation energy is relative to double hcp La, tetragonal In and orthorhombic S₈."]}, "run_times": {"relaxation_and_ground_state": ["The learned potential PET-MAD, first guess at the structure, which DFT may not use (7 atoms): 16 s on 4 vCPUs (Intel Xeon).", "r²SCAN single point, 4 runs (7 atoms): from 12 s (160 k-points, light settings) to 51 s (160 k-points, spin-polarised, light settings) on 4 vCPUs (AMD EPYC), summing to 1.9 min.", "r²SCAN single point, 16 runs (spin-polarised): from 10 s (7 atoms, 192 k-points, light settings) to 54 s (28 atoms, 48 k-points, light settings) on 16 vCPUs (AMD EPYC), summing to 6.2 min.", "r²SCAN relaxation (7 atoms, 200 k-points, spin-polarised, 5 steps): 30 s on 16 vCPUs (AMD EPYC).", "r²SCAN single point with band energies (14 atoms, 288 k-points, bands at 152 k-points, spin-polarised): 92 s on 16 vCPUs (AMD EPYC).", "Together these used 2.3 vCPU-hours."]}}